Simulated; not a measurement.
{"step": "HfCp2Cl2* + H* → HfCpCl2* + CpH*", "abbreviations": {"CpH": "cyclopentadiene, C5H6", "Cp": "cyclopentadienyl, C5H5"}, "face": "HfSi(210)", "about": "Part of a network of reactions for the thermal atomic layer deposition of HfSi on itself. The slab was cut from the crystal at rev-vdW-DF2's lattice (a = 6.878, b = 3.778, c = 5.234 Å), and is 6.0 Å thick, with its lowest 42% of atoms held and Si outermost. In rev-vdW-DF2 it had the lowest surface energy of 39 endings of 9 low-index faces that aren't polar, each in its smallest cell, at chemical potentials midway between those of the film's equilibria with its two neighbouring solids. In rev-vdW-DF2's tests of this slab with Cl, CO and an adatom, a finer k-mesh than the energies' moved an energy of adsorption by up to 0.004 eV (0.2%), a wider cell (where the site was the same) by 0.009 eV (0.5%), and more held layers by 0.07 eV (4.1%), where the percentages are of those energies' mean size.", "method": "Plane-wave PAW DFT in our DFT code. rev-vdW-DF2 made the structures and vibrations, from starts that learned potentials proposed, and r²SCAN+rVV10, optB88-vdW and RPBE are single points on those structures. optB88-vdW is close kin to rev-vdW-DF2, so their agreement shows little, and RPBE has no dispersion, so it binds large fragments too weakly. A star marks what is adsorbed. Each fragment is alone in its cell on a clean face, where a film that grows is crowded and rough. Energies are electronic, with no zero-point energy unless they say so. The slab is Hf48Si48, with its lowest 40 atoms held, in a cell of 2.14 nm² by 25 Å, with a dipole correction. Its k-mesh is 2×2 shifted for structures and 2×2 shifted for energies, which are extrapolated from a Gaussian smearing of 0.2 eV. Each energy had a search for lower electronic states. rev-vdW-DF2's also tested for a magnet, and the other methods have spin only where it found one. Wavenumbers are with the slab held still, so by the reduced mass the stretch of a bond to one of its atoms is too low, by up to about half where that atom is much the lighter. Reactants and products are each at their lowest found, and apart, from runs that aren't among those timed here. For a metal complex that any cycle doses, a whole silane, H2, O2, O3 and N2O, that is only among the forms in which it lands from the gas. Atoms count as bonded within 1.22 times the sum of their covalent radii plus 0.1 Å, and hollows of different stacking aren't told apart.", "search": "The learned potential PET-MAD began 64 scans, and refined the lowest. Another learned potential climbed from 32 copies of the lowest tops. DFT tried 3 of the lowest paths, and a lower one may exist. Moves between sites and conformers are taken to be faster than the step. One calculator jumped between all these structures, which is the likely cause of any warning on its trajectory's energy.", "known_errors": ["Against 15 barriers of small molecules on Ru, Rh, Ir and NiAl, derived from measurements (three are those of functionals that match molecular beams, one of them RPBE), the mean absolute error was 0.41 eV (46% of the mean size) in rev-vdW-DF2, 0.50 (55%) in r²SCAN+rVV10, 0.35 (39%) in optB88-vdW and 0.16 (18%) in RPBE. On average rev-vdW-DF2 put the 7 from the gas 0.56 eV (77%) too low, the 5 splittings on the surface 0.29 eV (31%) too low and the 3 recombinations 0.28 eV (22%) too high. In rev-vdW-DF2, 29 differences between them of over 0.2 eV (0.87 on average) were 58% off, and 86% had the right sign. So rev-vdW-DF2 missed our pass mark (0.2 eV and 25%, with differences under 50% off and 85% right in sign). RPBE met it. Trends between faces are barely tested. No measured case had a halogen, a precursor or a large ligand, or was on Mo or a silicide.", "In all 26 whole reactions that were checked against tabulated enthalpies (of metal halides, carbonyls and RuO₄), all four methods put the way from the gaseous precursor to the film too far uphill, by a mean 1.6 to 1.9 eV a molecule (47% to 57% of the mean size). Their spread doesn't show this error, and how it's shared among the steps is unknown.", "A random 162 steps were searched again on PET-MAD alone, about three times as hard and from another seed. In rev-vdW-DF2 its top was over 0.1 eV lower (about 14% of a typical barrier) in 24, and that much higher in 11. Only 10 of the lower ones were converged saddles that lead to the products, and those were at most 0.5 eV lower.", "As a test of the program alone, VASP made r²SCAN+rVV10 single points on the same structures for 1099 steps of smaller fragments without spin. Its barriers differed from our DFT code's by a mean 0.004 eV (0.6% of their mean size), and by at most 0.03."], "outcome": "On the lowest proposed path DFT couldn't converge this step's saddle, so the barrier is only an estimate, which may be too high or too low. The top is no stationary point: DFT relaxed it with its reacting coordinates held where PET-MAD's path was highest, and with springs on any other bond within the adsorbate that was about to part. Its distances from the slab were held too, as a first relaxation slid away from that point or was otherwise unsound. ", "reaction_energy_eV": {"rev-vdW-DF2": -0.21, "r²SCAN+rVV10": -0.13, "optB88-vdW": -0.07, "RPBE": 0.02, "range": "0.23 eV, 214% of their mean size (0.14 eV without RPBE)", "signs": "too near zero to tell"}, "in_rev-vdW-DF2": {"apart": {"HfCp2Cl2*": "Hf to 1 Si; Cl to 1 Hf (×2)", "H*": "H to 2 Hf", "HfCpCl2*": "Hf to 3 Hf and 2 Si; Cl to 1 Hf (×2)", "CpH*": "C to 1 Hf (×2); C to 2 Hf; C to 1 Si"}, "at_the_top": {"bonds_to_the_slab_Å": {"Hf1–Hf(s)": [3.5], "Cl22–Hf(s)": [2.55], "Cl23–Hf(s)": [2.55], "H24–Hf(s)": [2.1, 2.14]}, "own_bonds_Å": {"Hf1–C2": 2.56, "Hf1–C4": 2.52, "C2–C4": 1.42, "Hf1–C6": 2.49, "C4–C6": 1.42, "Hf1–C8": 2.5, "C6–C8": 1.42, "Hf1–C10": 2.54, "C2–C10": 1.41, "C8–C10": 1.42, "Hf1–C12": 2.41, "C12–C14": 1.44, "C14–C16": 1.39, "C16–C18": 1.42, "Hf1–C20": 2.64, "C12–C20": 1.45, "C18–C20": 1.4, "Hf1–Cl22": 2.58, "Hf1–Cl23": 2.54, "Hf1–H24": 2.16}, "bader_charge_e": -0.83, "bader_charges_e": {"Hf1": 2.04, "C2": -0.13, "C4": -0.18, "C6": -0.16, "C8": -0.15, "C10": -0.13, "C12": -0.28, "C14": -0.07, "C16": -0.04, "C18": -0.05, "C20": -0.19, "Cl22": -0.69, "Cl23": -0.67}, "work_function_eV": {"clean": 4.4, "with_it": 4.03}, "d_band_centre_of_the_bonded_atoms_when_clean_eV": 1.4, "largest_move_of_a_slab_atom_Å": 0.23, "wavenumbers_cm-1": "60i 33 36 49 55 68 86 100 110 141 142 147 157 188 220 242 248 261 263 280 284 572 586 589 595 640 722 733 751 790 809 816 819 824 831 834 835 881 890 907 955 985 1003 1007 1010 1039 1052 1057 1061 1080 1116 1128 1233 1247 1323 1344 1363 1364 1400 1422 1433 1457 3087 3089 3094 3110 3115 3124 3134 3143 3152 3163"}}, "notes": ["Whatever has over nine atoms other than H is in a wider cell than the rest. Each energy is taken against its own cell's clean slab."], "run_times": ["a search for a fragment's poses with the learned potential PET-MAD (119 atoms): 1,873 s on 16 vCPUs (AMD EPYC).", "a search for a step's saddles with the learned potential PET-MAD (120 atoms): 4,516 s on 16 vCPUs (AMD EPYC).", "rev-vdW-DF2 search for a saddle and its ends in our DFT code, with the learned potential PET-MAD choosing the steps (120 atoms): 20,976 s on 16 vCPUs (AMD EPYC).", "rev-vdW-DF2 relaxation of a slab in our DFT code (96 atoms): 89 s on 16 vCPUs (AMD EPYC).", "rev-vdW-DF2 single point on a slab in our DFT code, with a search for lower electronic states, 3 runs (96 to 120 atoms): 130 to 701 s each on 16 vCPUs (AMD EPYC, Intel Xeon).", "r²SCAN+rVV10 single point on a slab in our DFT code, with a search for lower electronic states, 2 runs (96 to 120 atoms): 327 to 543 s each on 16 vCPUs (Intel Xeon).", "optB88-vdW single point on a slab in our DFT code, with a search for lower electronic states, 2 runs (96 to 120 atoms): 100 to 138 s each on 16 vCPUs (AMD EPYC, Intel Xeon).", "RPBE single point on a slab in our DFT code, with a search for lower electronic states, 2 runs (96 to 120 atoms): 66 to 105 s each on 16 vCPUs (AMD EPYC, Intel Xeon).", "searches for saddles and their ends with a learned potential, and not DFT (120 atoms): 25 s on one shared H100.", "rev-vdW-DF2 relaxation of a held top in our DFT code, with the learned potential PET-MAD choosing the steps (120 atoms): 244 s on 16 vCPUs (AMD EPYC).", "rev-vdW-DF2 force constants of an adsorbate by finite differences in our DFT code, 4 runs (120 atoms): 1,421 to 2,355 s each on 16 vCPUs (AMD EPYC, Intel Xeon)."]}